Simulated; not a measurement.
{"formula": "MnSeO3", "space_group": "P2_1/c", "property": "dielectric response", "method": {"name": "r²SCAN+U (U = 1.7 eV on Mn) finite displacements for the vibrations and the Born charges, by forces and Berry phases, and HSE06 perturbation theory for the electronic permittivity, at 0 K, in its magnetic order", "program": "dft", "known_error": "In our tests of this method on magnetic insulators in which HSE06 gave a value, most of them with a U, the electronic permittivity was typically 5% from the measured one (12 crystals, whose mean errors reached 10%), and the static one typically 7% (15, many measured at room temperature, whose mean errors reached 21%)."}, "notes": ["Perturbation theory here doesn't take r²SCAN with spin, so the electronic permittivity is HSE06's, on the same structure.", "The indices and the reflectance, at normal incidence, hold well below the gap and above the vibrations, and the polarisability is by Clausius and Mossotti's relation. A single permittivity is a mean over directions, and the single index and the reflectance follow from the mean electronic permittivity. The principal indices are listed lowest first, and the birefringence is their spread.", "Tensors have x along a and y in the plane of a and b, and a Born tensor is that of the atom at its site's listed position, with a row for each direction of the field. An element's sites are numbered in the structure's order.", "The listed frequencies are harmonic, at Γ and transverse, with each degenerate set given once. Stability away from Γ wasn't calculated.", "The remaining notes are on the crystal's structure and ground state.", "In our tests on oxides of divalent Mn or Ni, the gap in r²SCAN with a U was mostly too narrow, by up to 1.8 eV.", "r²SCAN+U can choose the wrong magnetic order, or give one to a crystal that really has none."], "structure": {"cell": {"a": 8.057, "b": 8.353, "c": 10.51, "beta": 125.01}, "sites": [["Mn", "4e", 0.0253, 0.204, 0.0147], ["Mn", "4e", 0.3034, 0.1196, 0.8761], ["Se", "4e", 0.1383, 0.5031, 0.8314], ["Se", "4e", 0.4331, 0.6302, 0.21], ["O", "4e", 0.0287, 0.5119, 0.369], ["O", "4e", 0.0304, 0.0889, 0.641], ["O", "4e", 0.144, 0.1855, 0.3959], ["O", "4e", 0.2887, 0.705, 0.6555], ["O", "4e", 0.3381, 0.2096, 0.2337], ["O", "4e", 0.4719, 0.5849, 0.3845]], "relaxed_in": "r²SCAN+U (U = 1.7 eV on Mn)", "starting_structure": "a measured one from the Crystallography Open Database"}, "values": {"static_permittivity": 8.91, "electronic_permittivity": 3.32, "ionic_permittivity": 5.59, "refractive_index": 1.82, "principal_refractive_indices": [1.794, 1.82, 1.852], "birefringence": 0.058, "reflectance_below_the_gap": 0.085, "electronic_polarisability_Å3_per_formula_unit": 7.54, "static_permittivity_tensor": [[10.1, 0, -1.85], [0, 8.36, 0], [-1.85, 0, 8.31]], "electronic_permittivity_tensor": [[3.32, 0, -0.03], [0, 3.22, 0], [-0.03, 0, 3.42]], "born_charges_e": [{"site": "Mn1", "mean": 2.64, "tensor": [[2.55, -0.07, 0.15], [0.03, 2.49, -0.15], [-0.18, 0.04, 2.88]]}, {"site": "Mn2", "mean": 2.45, "tensor": [[2.41, -0.2, -0.02], [-0.31, 2.52, 0.06], [0.2, -0.12, 2.41]]}, {"site": "Se1", "mean": 2.61, "tensor": [[2.26, -0.59, -0.59], [-0.64, 2.77, -0.51], [-0.33, -0.36, 2.8]]}, {"site": "Se2", "mean": 2.6, "tensor": [[3.32, 0.12, 0.14], [0.21, 2.21, -0.81], [0.12, -0.85, 2.27]]}, {"site": "O1", "mean": -1.79, "tensor": [[-1.27, 0.22, 0.56], [0.26, -1.48, 0.23], [-0.01, -0.17, -2.61]]}, {"site": "O2", "mean": -1.64, "tensor": [[-2.06, -0.56, -0.01], [-1.1, -1.5, 0.1], [0.24, 0.3, -1.34]]}, {"site": "O3", "mean": -1.7, "tensor": [[-1.26, -0.16, 0.15], [0.3, -2.65, -0.47], [0.37, -0.78, -1.2]]}, {"site": "O4", "mean": -1.57, "tensor": [[-1.7, -0.79, -0.44], [-0.5, -1.68, -0.13], [-0.77, -0.76, -1.33]]}, {"site": "O5", "mean": -1.81, "tensor": [[-2.86, 0.8, -0.51], [0.37, -1.33, 0.07], [-0.14, -0.02, -1.23]]}, {"site": "O6", "mean": -1.79, "tensor": [[-1.4, -0.46, 0.59], [-0.65, -1.33, 0.7], [0.51, 0.17, -2.65]]}], "infrared_active_frequencies_cm-1": [62, 68, 86, 86, 101, 108, 109, 118, 122, 131, 131, 137, 139, 145, 157, 159, 167, 173, 188, 194, 201, 213, 217, 219, 222, 244, 251, 257, 259, 281, 289, 311, 319, 344, 358, 379, 389, 418, 427, 440, 450, 454, 466, 481, 481, 642, 650, 679, 688, 708, 728, 757, 764, 797, 804, 829, 833], "permittivity_that_each_adds": [0.01, 0.83, 0.02, 0.04, 0.01, 0.29, 0.12, 0.05, 0.0, 0.03, 0.4, 0.13, 0.07, 0.0, 0.02, 0.01, 0.3, 0.1, 0.05, 0.28, 0.11, 0.07, 0.0, 0.13, 0.03, 0.16, 0.35, 0.14, 0.28, 0.0, 0.03, 0.09, 0.07, 0.06, 0.01, 0.1, 0.03, 0.04, 0.01, 0.0, 0.04, 0.0, 0.15, 0.05, 0.06, 0.0, 0.28, 0.1, 0.07, 0.04, 0.15, 0.05, 0.01, 0.0, 0.01, 0.03, 0.01], "other_optical_frequencies_cm-1": [54, 63, 69, 78, 88, 92, 97, 107, 111, 114, 122, 130, 131, 140, 141, 148, 157, 159, 165, 170, 178, 184, 190, 196, 201, 202, 234, 235, 240, 255, 262, 263, 283, 294, 306, 321, 346, 349, 375, 386, 417, 424, 445, 453, 462, 468, 471, 480, 670, 676, 704, 713, 722, 759, 763, 790, 800, 815, 831, 846], "highest_polar_longitudinal_frequency_cm-1": 851}, "ground_state": {"method": "r²SCAN+U", "program": "dft", "energy_above_hull_meV_per_atom": 0, "magnetic_order": "antiferromagnetic"}, "notes_on_the_results": {"notes": ["Of the 5.59 that the ions add to the mean permittivity, 0.83 comes from the vibration at 68 cm⁻¹ (kinetic energy 48% Se, 30% O and 22% Mn). The polar vibrations' mean frequency, weighted by what each adds and taken over inverse squares, is 133 cm⁻¹.", "The lowest optical vibration's kinetic energy is 45% Se, 33% Mn and 21% O, and the highest one's 87% O and 13% Se.", "The structure's symmetry forbids piezoelectricity.", "For comparison, the crystal was relaxed again and calculated wholly in PBEsol, with a U of 3.9 eV on Mn. Its volume there is 0.2% smaller. Its gap on the k-mesh is then 3.16 eV. That gives a mean electronic permittivity of 3.75 and a static one of 9.98, with the lowest vibration at 52 cm⁻¹. That relaxation, and any run in PBEsol with phonons or Berry phases, count in this record's times, but not in its values."]}, "run_times": {"this_property": ["r²SCAN+U finite-difference Γ-point phonons with their ground state (40 atoms, 3×3×3 k-mesh, spin-polarised): 2.1 h on 16 vCPUs (Intel Xeon).", "r²SCAN+U single point with Berry-phase polarisation, 61 runs (40 atoms, 3×3×3 k-mesh, spin-polarised): 34 s to 2.4 min each on 16 vCPUs, summing to 74 min.", "HSE06 single point (40 atoms, 6 k-points, spin-polarised): 2.2 min on 16 vCPUs (Intel Xeon).", "HSE06 DFPT permittivity and Born charges with their ground state (40 atoms, 6 k-points, further k-points of its own for the field's response, spin-polarised): 20 min on 32 vCPUs (Intel Xeon).", "PBEsol+U single point, 2 runs (40 atoms, spin-polarised): 21 s (3×3×3 k-mesh) and 2.7 min (72 k-points) on 16 vCPUs (Intel Xeon).", "PBEsol+U relaxation (40 atoms, 3×3×3 k-mesh, spin-polarised, 6 steps): 56 s on 16 vCPUs (Intel Xeon).", "PBEsol+U single point with band energies, 4 runs (40 atoms, 72 k-points, spin-polarised): from 2.3 min (bands at 23 k-points) to 4.5 min (bands at 95 k-points) on 16 vCPUs (Intel Xeon), summing to 14 min.", "PBEsol+U DFPT Γ-point phonons, permittivity and Born charges with their ground state (40 atoms, 3×3×3 k-mesh, further k-points of its own for the field's response, spin-polarised): 14 min on 16 vCPUs (Intel Xeon).", "Together these used 73 vCPU-hours."]}}